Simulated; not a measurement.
{"material": "Ce(111) on MoSi₂(101) (molybdenum disilicide structure)", "family": "metal films on ceramics with which they would react", "design": {"metal": "Ce(111)", "substrate": "MoSi2(101)"}, "method": "The DFT code. r²SCAN+rVV10 with PAW at 450 eV, with spin where the film is Fe, Co, Ni or Cr. A film of four planes (six for Ga, Sb and Bi) is strained to share a cell with the ceramic's slab, usually of up to 140 atoms. PET-MAD picks the best of 16 placings, and DFT relaxes the ceramic's upper half and the film's two nearest planes, with the rest of the film rigid. Barriers use the bulk's HSE06 band edges. Each material's crystal, surface energy and band edges were calculated once beforehand, and aren't among a design's timed runs.", "check_against_measurements": {"summary": "This method failed its check. On 45 pairs that would react, changes in the work of adhesion were 1.3 J/m² from those of liquid drops, mostly read at second hand, where 0.45 was allowed and predicting none gives 0.94. Under half of the large changes had the right sign. The drops' works were divided by 0.78, for temperature. A real drop lies on the products of its reaction, while this film lies on the unreacted crystal. The angle was not scored, and the height and any barrier are unchecked.", "properties": {}}, "no_result": "A structure did not settle.", "run_times": ["search of a film's placings with PET-MAD (120 atoms): 97 s on 16 vCPUs (AMD EPYC).", "r²SCAN+rVV10 relaxation of a slab, 8 runs (48 to 120 atoms): 1,861 to 5,668 s each on 16 vCPUs (AMD EPYC, Intel Xeon).", "r²SCAN+rVV10 relaxation of a slab (72 atoms): 46 s on 16 vCPUs (AMD EPYC)."]}